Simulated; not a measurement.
{"formula": "BaLa2CoS5", "space_group": "I4/mcm", "property": "relaxed structure and formation energy", "method": {"name": "r²SCAN", "program": "dft", "known_error": "On compounds other than oxides and halides in our tests, it missed measured formation enthalpies by 0.06 eV per atom and volumes by 1.6% on average. Its competing phases and elements may have used any of our builds. Put on one zero, their energies agreed within 0.13 meV per atom in nine of ten, but about one magnetic run in fifty ended in another state."}, "notes": ["A learned potential took the relaxation's first steps, and DFT finished it. No distortion of lower symmetry was looked for, except any that an order of spins or orbitals brings, so the crystal may be unstable against one.", "The hull is built from a list of measured and predicted phases of these elements, in the same method. Most of those were relaxed by a learned potential and then loosely by DFT, which in a few left the potential's cell as it was.", "In our tests the cohesive energies of 22 transition metals missed by 0.4 eV per atom on average, and a compound carries its elements' errors in proportion.", "A label such as S1 counts that element's sites, in the structure's order.", "Our list of phases has no other structure of this formula, so none was compared.", "r²SCAN can choose the wrong magnetic order, or give one to a crystal that really has none."], "caution": "Some of these results are doubtful; see the notes after them.", "values": {"formation_energy_eV_per_atom": -2.082, "energy_above_hull_meV_per_atom": 0, "cohesive_energy_eV_per_atom": 5.35, "band_gap_eV": 1.2, "gap_is_direct": false, "least_direct_gap_eV": 1.38, "density_g_per_cm3": 4.86, "volume_Å3_per_atom": 24.09, "magnetic_order": "antiferromagnetic", "kind_of_order_is_decided_in_this_method": true, "net_moment_μB_per_formula_unit": 0.0, "dimensions_of_bonding": 3, "is_polar": false, "nearest_neighbours_Å": {"Co–S": 2.26, "La–S": 2.84, "Ba–S": 3.4}, "neighbours": {"Ba": "10 S (2 at 3.40 and 8 at 3.41 Å)", "La": "8 S (2 at 2.84, 2 at 2.98 and 4 at 3.11 Å) and 1 La at 3.71 Å", "Co": "4 S at 2.26 Å [CoS₄ tetrahedron, angles 95 to 117°]", "S1": "4 La at 2.98 Å and 2 Ba at 3.40 Å", "S2": "1 Co at 2.26 Å, 3 La (1 at 2.84 and 2 at 3.11 Å) and 2 Ba at 3.41 Å"}, "shortest_distances_of_other_pairs_Å": {"La–Co": 3.87, "Ba–Co": 3.99}, "lowest_mixture_of_other_formulas": [{"formula": "BaLa2S4", "space_group": "Pnma", "share_of_atoms": 0.778, "formation_energy_eV_per_atom": -2.512, "structure_is_by_analogy": true}, {"formula": "CoS", "space_group": "F-43m", "share_of_atoms": 0.222, "formation_energy_eV_per_atom": -0.51, "structure_is_from": "our own calculations"}], "energy_above_that_mixture_meV_per_atom": -15}, "measured": ["Measured at an unlisted temperature: a = 7.918 Å and c = 13.557 Å (Wakeshima et al., Journal of Materials Chemistry 12, 631, 2002; COD 7222220). The relaxed volume is 2.0% larger. In the measured cell, the relaxed fractional coordinates put every atom within 0.05 Å of its measured place.", "Measured: volume 23.61 Å³/atom (diffraction)."], "structure": {"cell": {"a": 7.985, "c": 13.603}, "sites": [["Ba", "4a", 0, 0, 0.25], ["La", "8h", 0.1643, 0.6643, 0], ["Co", "4b", 0, 0.5, 0.25], ["S", "4c", 0, 0, 0], ["S", "16l", 0.147, 0.647, 0.3624]], "relaxed_in": "r²SCAN", "before_relaxation": {"source": "a measured one from the Crystallography Open Database", "space_group": "I4/mcm", "cell": {"a": 7.918, "c": 13.557}, "sites": [["Ba", "4a", 0, 0, 0.25], ["La", "8h", 0.1625, 0.6625, 0], ["Co", "4b", 0, 0.5, 0.25], ["S", "4c", 0, 0, 0], ["S", "16l", 0.1482, 0.6482, 0.3655]]}}, "notes_on_the_results": {"notes": ["The formation energy is relative to bcc Ba, double hcp La, ferromagnetic fcc Co (lower in r²SCAN than its usual form) and orthorhombic S₈.", "The relaxed crystal is itself among the listed phases, one from the Materials Project, and the Materials Project or the COD lists a sample in its space group.", "The band gap is indirect, from a point near k = (0.24, 0.24, 0) to the zone-boundary point k = (0, 0, 1). The least direct gap lies at a point near k = (0.43, 0.43, 0). Here k is in the reciprocal axes of the conventional cell.", "Without a U, the gap in r²SCAN of a compound with moments on an open d shell can be several times too narrow."]}, "run_times": {"relaxation_and_ground_state": ["r²SCAN single point, 9 runs: from 13 s (18 atoms, 75 k-points, light settings) to 99 s (36 atoms, 32 k-points, spin-polarised, light settings) on 4 vCPUs, summing to 6.4 min.", "r²SCAN single point, 4 runs (36 atoms, 32 k-points, spin-polarised, light settings): 13 to 35 s each on 16 vCPUs, summing to 79 s.", "r²SCAN relaxation (18 atoms, 75 k-points, spin-polarised, 6 steps): 37 s on 4 vCPUs (AMD EPYC 9R45).", "r²SCAN single point with band energies (18 atoms, 5×5×5 k-mesh, bands at 42 k-points, spin-polarised): 39 s on 16 vCPUs (AMD EPYC).", "r²SCAN single point with band energies (18 atoms, 5×5×5 k-mesh, bands at 41 k-points, spin-polarised): 4 s on one H100 GPU.", "r²SCAN single point with band energies (18 atoms, 5×5×5 k-mesh, bands at 12 k-points, spin-polarised): 88 s on 4 vCPUs (Intel Xeon 6975P-C).", "Together these used 65 vCPU-minutes and 4 s of an H100."]}}